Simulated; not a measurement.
{"material": "Al₀.₈₁₂₅Ga₀.₁₈₇₅N/Al₀.₁₈₇₅Ga₀.₈₁₂₅N on Al₀.₁₈₇₅Ga₀.₈₁₂₅N(0001)", "family": "junctions of wurtzite nitrides and oxides", "design": {"substrate": "Al0.1875Ga0.8125N", "face": "0001", "first": "Al0.8125Ga0.1875N", "second": "Al0.1875Ga0.8125N"}, "junction": "Al₀.₈₁₂₅Ga₀.₁₈₇₅N/Al₀.₁₈₇₅Ga₀.₈₁₂₅N on Al₀.₁₈₇₅Ga₀.₈₁₂₅N(0001)", "substrate": "Al0.1875Ga0.8125N", "face": "0001", "method": "VASP. Each layer is strained to the substrate's lattice and relaxed in r²SCAN+rVV10. Its band edges are HSE06's, plus the shift that spin–orbit coupling gives the valence edge in r²SCAN. A superlattice of the two, relaxed in r²SCAN, lines them up. An alloy's conduction edge is the centre of its lowest unfolded valley.", "check_against_measurements": {"summary": "Against ten measured wurtzite junctions, all with GaN or ZnO as one side, changes in the barrier for holes were worse than predicting none. That comes from ScAlN on GaN, which missed a second-hand value (Jin et al., 2020, as quoted by Lonergan et al., 2026) by 0.79 eV. Our DFT code gives the same barrier within 0.01, and the cause is unchecked. Scandium was left out of these rules after that was seen. The other nine missed by 0.07 on average, where their measured barriers average only 0.11 and none is over 0.25, so they miss the bar too. Of four barriers for electrons, two came out at about half the measured value, and one at over twice it. Larger barriers are unchecked, and the gaps weren't scored.", "properties": {"barrier for electrons": {"bar": "missed, with only four measured junctions against the six needed, which were 0.18 eV off on barriers that average 0.33", "least_change_taken_as_resolved": "0.35 eV"}, "barrier for holes": {"bar": "missed, with an error in a change of 0.25 eV, or 0.09 without one junction with scandium, where predicting no change has 0.17 and the bar is half of that", "least_change_taken_as_resolved": "0.35 eV"}}, "failed": {"barrier for holes, counting one junction with scandium, which was then left out of the family": "an error in a change of 0.25 eV, against a bar of 0.09 and 0.17 for predicting no change"}}, "limits": "The atoms are at rest and the interfaces abrupt. Each layer is taken as coherent and uniform, whether or not it could be grown so. This method's gaps are mostly too small, by up to about 0.3 eV in cubic III–V compounds, 0.5 in cubic II–VI ones and 0.9 in ZnO, so it can close a narrow gap that is really open. On this polar face the layers' polarisation gives them fields. The barriers are the steps at the interfaces, without those. An alloy's small cell can split its top valence bands without any strain, which lifts its valence edge. The small cell also mixes the valleys, so the conduction edge can lie 0.3 eV above the cell's lowest level, and is then uncertain by about 0.1. The line-up is the mean over two cuts of the alloy's cell, of which the first is shown.", "definition": "A barrier is the step in energy that a carrier meets in passing from the first layer into the second, as the mean of the superlattice's two interfaces. For electrons it is the second layer's conduction edge less the first's, and for holes the first layer's valence edge less the second's.", "barriers_eV": {"HSE06": {"electrons": -0.806, "holes": -0.354}, "HSE06 with spin–orbit coupling": {"electrons": -0.806, "holes": -0.356}}, "alignment_as_calculated": "of type I, with both carriers in the second layer", "fields_along_0001_in_the_superlattices_layers_MV_per_cm": [3.6, -3.6], "first_layer": {"material": "Al0.8125Ga0.1875N", "cell": "one special quasirandom structure of 32 atoms", "unstrained_a_by_Vegards_law_A": 3.117, "mean_strain_in_plane_percent": 1.6, "strain_along_growth_axis_percent": -0.78, "mean_tensile_stress_in_plane_GPa": 7.5, "mean_bond_lengths_A": {"Al–N": 1.906, "Ga–N": 1.956}, "band_gap_eV": {"HSE06": 4.765, "HSE06 with spin–orbit coupling": 4.765}, "HSE06_valleys_above_conduction_edge_eV": {"Γ": [0.0], "U": [1.22, 1.22, 1.22], "K": [1.58], "M": [1.86, 1.84, 1.84]}, "r2SCAN_splitting_of_top_two_valence_bands_by_strain_and_the_cells_low_symmetry_eV": 0.256, "structure_before_relaxing": {"cell_A": [[6.334, 0.0, 0.0], [-3.167, 5.485, 0.0], [0.0, 0.0, 9.925]], "symbols": ["Al", "N", "Al", "N", "Al", "N", "Al", "N", "Al", "N", "Al", "N", "Al", "N", "Ga", "N", "Ga", "N", "Al", "N", "Al", "N", "Al", "N", "Ga", "N", "Al", "N", "Al", "N", "Al", "N"], "positions_A": [[-0.0, 1.828, 1.241], [-0.0, 1.828, 3.101], [1.584, 0.914, 3.722], [1.584, 0.914, 0.62], [-0.0, 1.828, 6.203], [-0.0, 1.828, 8.064], [1.584, 0.914, 8.684], [1.584, 0.914, 5.583], [-1.584, 4.571, 1.241], [-1.584, 4.571, 3.101], [-0.0, 3.657, 3.722], [-0.0, 3.657, 0.62], [-1.584, 4.571, 6.203], [-1.584, 4.571, 8.064], [-0.0, 3.657, 8.684], [-0.0, 3.657, 5.583], [3.167, 1.828, 1.241], [3.167, 1.828, 3.101], [4.75, 0.914, 3.722], [4.75, 0.914, 0.62], [3.167, 1.828, 6.203], [3.167, 1.828, 8.064], [4.75, 0.914, 8.684], [4.75, 0.914, 5.583], [1.584, 4.571, 1.241], [1.584, 4.571, 3.101], [3.167, 3.657, 3.722], [3.167, 3.657, 0.62], [1.584, 4.571, 6.203], [1.584, 4.571, 8.064], [3.167, 3.657, 8.684], [3.167, 3.657, 5.583]]}, "structure_after_relaxing": {"cell_A": [[6.334, 0.0, 0.0], [-3.167, 5.485, 0.0], [0.0, 0.0, 9.942]], "symbols": ["Al", "N", "Al", "N", "Al", "N", "Al", "N", "Al", "N", "Al", "N", "Al", "N", "Ga", "N", "Ga", "N", "Al", "N", "Al", "N", "Al", "N", "Ga", "N", "Al", "N", "Al", "N", "Al", "N"], "positions_A": [[0.001, 1.823, 1.231], [-0.001, 1.824, 3.139], [1.58, 0.912, 3.716], [1.548, 0.894, 0.63], [0.002, 1.827, 6.179], [0.003, 1.789, 8.072], [1.581, 0.913, 8.664], [1.583, 0.914, 5.614], [-1.588, 4.575, 1.231], [-1.587, 4.573, 3.139], [-0.006, 3.654, 3.711], [-0.034, 3.637, 0.687], [-1.584, 4.573, 6.179], [-1.616, 4.593, 8.072], [-0.003, 3.655, 8.666], [-0.003, 3.655, 5.616], [3.168, 1.829, 1.22], [3.168, 1.829, 3.186], [4.754, 0.918, 3.728], [4.787, 0.935, 0.606], [3.165, 1.827, 6.187], [3.163, 1.826, 8.096], [4.752, 0.915, 8.65], [4.75, 0.918, 5.624], [1.59, 4.575, 1.233], [1.587, 4.573, 3.196], [3.172, 3.658, 3.728], [3.203, 3.678, 0.606], [1.583, 4.571, 6.175], [1.615, 4.589, 8.075], [3.169, 3.658, 8.65], [3.17, 3.655, 5.624]]}}, "second_layer": {"material": "Al0.1875Ga0.8125N", "cell": "one special quasirandom structure of 32 atoms", "unstrained_a_by_Vegards_law_A": 3.167, "mean_strain_in_plane_percent": 0.0, "strain_along_growth_axis_percent": 0.09, "mean_tensile_stress_in_plane_GPa": 0.2, "mean_bond_lengths_A": {"Al–N": 1.896, "Ga–N": 1.946}, "band_gap_eV": {"HSE06": 3.605, "HSE06 with spin–orbit coupling": 3.603}, "HSE06_valleys_above_conduction_edge_eV": {"Γ": [0.0], "U": [1.91, 1.93, 1.91], "K": [2.68], "M": [2.8, 2.84, 2.8]}, "r2SCAN_splitting_of_top_two_valence_bands_by_strain_and_the_cells_low_symmetry_eV": 0.009, "structure_before_relaxing": {"cell_A": [[6.334, 0.0, 0.0], [-3.167, 5.485, 0.0], [0.0, 0.0, 10.284]], "symbols": ["Al", "N", "Ga", "N", "Ga", "N", "Ga", "N", "Ga", "N", "Ga", "N", "Ga", "N", "Ga", "N", "Al", "N", "Ga", "N", "Ga", "N", "Ga", "N", "Ga", "N", "Al", "N", "Ga", "N", "Ga", "N"], "positions_A": [[-0.0, 1.828, 1.286], [-0.0, 1.828, 3.214], [1.584, 0.914, 3.856], [1.584, 0.914, 0.643], [-0.0, 1.828, 6.428], [-0.0, 1.828, 8.356], [1.584, 0.914, 8.998], [1.584, 0.914, 5.785], [-1.584, 4.571, 1.286], [-1.584, 4.571, 3.214], [-0.0, 3.657, 3.856], [-0.0, 3.657, 0.643], [-1.584, 4.571, 6.428], [-1.584, 4.571, 8.356], [-0.0, 3.657, 8.998], [-0.0, 3.657, 5.785], [3.167, 1.828, 1.286], [3.167, 1.828, 3.214], [4.75, 0.914, 3.856], [4.75, 0.914, 0.643], [3.167, 1.828, 6.428], [3.167, 1.828, 8.356], [4.75, 0.914, 8.998], [4.75, 0.914, 5.785], [1.584, 4.571, 1.286], [1.584, 4.571, 3.214], [3.167, 3.657, 3.856], [3.167, 3.657, 0.643], [1.584, 4.571, 6.428], [1.584, 4.571, 8.356], [3.167, 3.657, 8.998], [3.167, 3.657, 5.785]]}, "structure_after_relaxing": {"cell_A": [[6.334, 0.0, 0.0], [-3.167, 5.485, 0.0], [0.0, 0.0, 10.293]], "symbols": ["Al", "N", "Ga", "N", "Ga", "N", "Ga", "N", "Ga", "N", "Ga", "N", "Ga", "N", "Ga", "N", "Al", "N", "Ga", "N", "Ga", "N", "Ga", "N", "Ga", "N", "Al", "N", "Ga", "N", "Ga", "N"], "positions_A": [[-0.0, 1.827, 1.277], [-0.0, 1.829, 3.165], [1.584, 0.92, 3.834], [1.586, 0.953, 0.693], [0.0, 1.826, 6.429], [-0.0, 1.826, 8.377], [1.585, 0.917, 9.023], [1.583, 0.916, 5.784], [-1.586, 4.57, 1.29], [-1.618, 4.551, 3.241], [0.0, 3.651, 3.845], [0.0, 3.619, 0.671], [-1.59, 4.569, 6.417], [-1.586, 4.574, 8.373], [-0.0, 3.657, 9.01], [0.0, 3.654, 5.794], [3.167, 1.83, 1.288], [3.167, 1.87, 3.186], [4.75, 0.92, 3.834], [4.748, 0.953, 0.693], [3.167, 1.834, 6.419], [3.167, 1.828, 8.368], [4.749, 0.917, 9.023], [4.751, 0.916, 5.784], [1.586, 4.57, 1.29], [1.618, 4.551, 3.241], [3.167, 3.65, 3.84], [3.167, 3.616, 0.666], [1.59, 4.569, 6.417], [1.586, 4.574, 8.373], [3.167, 3.655, 9.013], [3.167, 3.654, 5.736]]}}, "superlattice_before_relaxing": {"cell_A": [[6.334, 0.0, 0.0], [-3.167, 5.485, 0.0], [0.0, 0.0, 30.352]], "symbols": ["Al", "N", "Al", "N", "Al", "N", "Al", "N", "Al", "N", "Al", "N", "Al", "N", "Ga", "N", "Ga", "N", "Al", "N", "Al", "N", "Al", "N", "Ga", "N", "Al", "N", "Al", "N", "Al", "N", "Al", "N", "Al", "N", "Al", "N", "Al", "N", "Ga", "N", "Al", "N", "Ga", "N", "Al", "N", "Al", "N", "Ga", "N", "Ga", "N", "Ga", "N", "Ga", "N", "Ga", "N", "Ga", "N", "Ga", "N", "Al", "N", "Ga", "N", "Ga", "N", "Ga", "N", "Ga", "N", "Al", "N", "Ga", "N", "Ga", "N", "Al", "N", "Ga", "N", "Ga", "N", "Ga", "N", "Al", "N", "Ga", "N", "Ga", "N", "Al", "N"], "positions_A": [[0.001, 1.823, 1.231], [-0.001, 1.824, 3.139], [1.58, 0.912, 3.716], [1.548, 0.894, 0.63], [0.002, 1.827, 6.179], [0.003, 1.789, 8.072], [1.581, 0.913, 8.664], [1.583, 0.914, 5.614], [-1.588, 4.575, 1.231], [-1.587, 4.573, 3.139], [-0.006, 3.654, 3.711], [-0.034, 3.637, 0.687], [-1.584, 4.573, 6.179], [-1.616, 4.593, 8.072], [-0.003, 3.655, 8.666], [-0.003, 3.655, 5.616], [3.168, 1.829, 1.22], [3.168, 1.829, 3.186], [4.754, 0.918, 3.728], [4.787, 0.935, 0.606], [3.165, 1.827, 6.187], [3.163, 1.826, 8.096], [4.752, 0.915, 8.65], [4.75, 0.918, 5.624], [1.59, 4.575, 1.233], [1.587, 4.573, 3.196], [3.172, 3.658, 3.728], [3.203, 3.678, 0.606], [1.583, 4.571, 6.175], [1.615, 4.589, 8.075], [3.169, 3.658, 8.65], [3.17, 3.655, 5.624], [0.001, 1.823, 11.173], [-0.001, 1.824, 13.081], [1.58, 0.912, 13.658], [1.548, 0.894, 10.572], [-1.588, 4.575, 11.173], [-1.587, 4.573, 13.081], [-0.006, 3.654, 13.653], [-0.034, 3.637, 10.629], [3.168, 1.829, 11.162], [3.168, 1.829, 13.128], [4.754, 0.918, 13.67], [4.787, 0.935, 10.548], [1.59, 4.575, 11.175], [1.587, 4.573, 13.138], [3.172, 3.658, 13.67], [3.203, 3.678, 10.548], [-0.0, 1.827, 16.19], [-0.0, 1.829, 18.078], [1.584, 0.92, 18.747], [1.586, 0.953, 15.606], [0.0, 1.826, 21.342], [-0.0, 1.826, 23.29], [1.585, 0.917, 23.936], [1.583, 0.916, 20.697], [-1.586, 4.57, 16.203], [-1.618, 4.551, 18.154], [-0.0, 3.651, 18.758], [0.0, 3.619, 15.584], [-1.59, 4.569, 21.33], [-1.586, 4.574, 23.286], [-0.0, 3.657, 23.923], [-0.0, 3.654, 20.707], [3.167, 1.83, 16.201], [3.167, 1.87, 18.099], [4.75, 0.92, 18.747], [4.748, 0.953, 15.606], [3.167, 1.834, 21.332], [3.167, 1.828, 23.281], [4.749, 0.917, 23.936], [4.751, 0.916, 20.697], [1.586, 4.57, 16.203], [1.618, 4.551, 18.154], [3.167, 3.65, 18.753], [3.167, 3.616, 15.579], [1.59, 4.569, 21.33], [1.586, 4.574, 23.286], [3.167, 3.655, 23.926], [3.167, 3.654, 20.649], [-0.0, 1.827, 26.483], [-0.0, 1.829, 28.371], [1.584, 0.92, 29.04], [1.586, 0.953, 25.899], [-1.586, 4.57, 26.496], [-1.618, 4.551, 28.447], [-0.0, 3.651, 29.051], [0.0, 3.619, 25.877], [3.167, 1.83, 26.494], [3.167, 1.87, 28.392], [4.75, 0.92, 29.04], [4.748, 0.953, 25.899], [1.586, 4.57, 26.496], [1.618, 4.551, 28.447], [3.167, 3.65, 29.046], [3.167, 3.616, 25.872]]}, "superlattice_after_relaxing": {"cell_A": [[6.334, 0.0, 0.0], [-3.167, 5.485, 0.0], [0.0, 0.0, 30.352]], "symbols": ["Al", "N", "Al", "N", "Al", "N", "Al", "N", "Al", "N", "Al", "N", "Al", "N", "Ga", "N", "Ga", "N", "Al", "N", "Al", "N", "Al", "N", "Ga", "N", "Al", "N", "Al", "N", "Al", "N", "Al", "N", "Al", "N", "Al", "N", "Al", "N", "Ga", "N", "Al", "N", "Ga", "N", "Al", "N", "Al", "N", "Ga", "N", "Ga", "N", "Ga", "N", "Ga", "N", "Ga", "N", "Ga", "N", "Ga", "N", "Al", "N", "Ga", "N", "Ga", "N", "Ga", "N", "Ga", "N", "Al", "N", "Ga", "N", "Ga", "N", "Al", "N", "Ga", "N", "Ga", "N", "Ga", "N", "Al", "N", "Ga", "N", "Ga", "N", "Al", "N"], "positions_A": [[0.002, 1.829, 1.244], [-0.0, 1.828, 3.143], [1.58, 0.911, 3.724], [1.548, 0.897, 0.653], [0.002, 1.827, 6.191], [0.003, 1.79, 8.078], [1.58, 0.913, 8.678], [1.584, 0.914, 5.616], [-1.587, 4.568, 1.227], [-1.587, 4.57, 3.133], [-0.005, 3.655, 3.725], [-0.034, 3.633, 0.661], [-1.584, 4.574, 6.194], [-1.616, 4.594, 8.08], [-0.003, 3.656, 8.686], [-0.003, 3.657, 5.622], [3.168, 1.834, 1.233], [3.168, 1.831, 3.19], [4.754, 0.917, 3.736], [4.788, 0.938, 0.631], [3.165, 1.828, 6.2], [3.164, 1.828, 8.102], [4.753, 0.917, 8.667], [4.75, 0.917, 5.626], [1.59, 4.568, 1.229], [1.587, 4.571, 3.19], [3.172, 3.659, 3.738], [3.204, 3.674, 0.581], [1.584, 4.572, 6.192], [1.615, 4.59, 8.084], [3.169, 3.659, 8.669], [3.17, 3.656, 5.627], [0.002, 1.822, 11.192], [-0.0, 1.823, 13.092], [1.58, 0.915, 13.686], [1.548, 0.895, 10.579], [-1.588, 4.579, 11.194], [-1.587, 4.577, 13.096], [-0.006, 3.653, 13.672], [-0.035, 3.638, 10.642], [3.167, 1.828, 11.183], [3.167, 1.827, 13.14], [4.754, 0.922, 13.697], [4.787, 0.937, 10.558], [1.59, 4.579, 11.196], [1.586, 4.577, 13.153], [3.172, 3.658, 13.685], [3.203, 3.679, 10.562], [0.001, 1.828, 16.176], [0.001, 1.829, 18.07], [1.585, 0.921, 18.73], [1.584, 0.953, 15.586], [-0.0, 1.825, 21.327], [-0.001, 1.824, 23.286], [1.586, 0.916, 23.923], [1.583, 0.916, 20.689], [-1.585, 4.57, 16.193], [-1.617, 4.551, 18.149], [0.001, 3.65, 18.742], [-0.003, 3.618, 15.564], [-1.59, 4.569, 21.313], [-1.587, 4.573, 23.28], [0.0, 3.656, 23.91], [0.0, 3.653, 20.699], [3.167, 1.83, 16.184], [3.166, 1.87, 18.088], [4.75, 0.921, 18.727], [4.75, 0.956, 15.592], [3.167, 1.833, 21.315], [3.167, 1.827, 23.274], [4.748, 0.916, 23.926], [4.751, 0.916, 20.687], [1.585, 4.569, 16.187], [1.618, 4.55, 18.146], [3.167, 3.649, 18.736], [3.17, 3.617, 15.567], [1.59, 4.569, 21.313], [1.586, 4.573, 23.28], [3.167, 3.653, 23.915], [3.167, 3.653, 20.64], [0.001, 1.826, 26.47], [0.002, 1.829, 28.363], [1.58, 0.918, 29.037], [1.586, 0.953, 25.896], [-1.585, 4.57, 26.484], [-1.617, 4.551, 28.442], [-0.003, 3.648, 29.046], [-0.0, 3.618, 25.872], [3.165, 1.828, 26.487], [3.164, 1.868, 28.394], [4.753, 0.922, 29.027], [4.747, 0.952, 25.9], [1.584, 4.568, 26.488], [1.615, 4.548, 28.451], [3.17, 3.651, 29.034], [3.166, 3.614, 25.872]]}, "run_times": ["r²SCAN+rVV10 relaxation of a strained layer in VASP, 2 runs (32 atoms): 768 to 1,081 s each on 16 vCPUs (AMD EPYC).", "r²SCAN and HSE06 levels of a strained layer in VASP, 2 runs (32 atoms): 922 to 3,677 s each on 16 vCPUs (AMD EPYC).", "r²SCAN levels of a strained layer, without and with spin–orbit coupling, in VASP, 2 runs (32 atoms): 395 to 594 s each on 16 vCPUs (AMD EPYC).", "r²SCAN relaxation of the superlattice in VASP, 2 runs (96 atoms): 960 to 1,076 s each on 60 vCPUs (AMD EPYC)."]}